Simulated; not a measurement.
{"formula": "Rb3IrO4", "space_group": "I4/mmm", "property": "electric field gradients and quadrupole couplings", "method": {"name": "r²SCAN", "program": "dft", "known_error": "These runs use the DFT code's usual PAW data, as the ground state did."}, "notes": ["The gradients are for atoms at rest. Vzz is the tensor's principal value of largest size. A coupling is the size of eQVzz/h, for the isotope's tabulated quadrupole moment Q (Stone, IAEA, INDC(NDS)-0833, 2021). A site's number counts its element's sites in the structure's order.", "Spin–orbit coupling is left out, which can move the gradients at and beside Ir. In our tests it moved some heavy elements' by next to nothing, and Bi's in Bi₂Se₃ by over half.", "The gradients are those of the magnetic state, whose order, uneven filling of the orbitals or slight distortion can give a site a gradient or an asymmetry that the structure's symmetry forbids. Where it makes a site's atoms differ, the largest is given. An NQR line leaves out the hyperfine field of that order, which would split it.", "The gradient at Ir depends on how its open d shell is filled, which spin–orbit coupling, left out here, can change. In our tests on four salts of Fe with nearly degenerate d orbitals, the splittings were mostly 1.6 to 3 times too large.", "The remaining notes are on the crystal's structure and ground state.", "The magnetic orders were compared without spin–orbit coupling, which is strong on Ir, and can change which is lowest.", "r²SCAN can choose the wrong magnetic order, or give one to a crystal that really has none."], "caution": "The crystal's structure or ground state is in some doubt; see the notes after the results.", "structure": {"cell": {"a": 6.542, "c": 7.416}, "sites": [["Rb", "2a", 0, 0, 0], ["Rb", "4d", 0, 0.5, 0.25], ["Ir", "2b", 0, 0, 0.5], ["O", "8h", 0.2999, 0.2999, 0]], "relaxed_in": "r²SCAN", "starting_structure": "a calculated one, made by putting other elements into a structure from the Materials Project or the Crystallography Open Database and relaxing it with the learned potential PET-OMat"}, "values": {"sites": {"Rb1": {"Vzz_1e21_V_per_m2": 8.7, "asymmetry": 0.0, "isotope": "87Rb", "quadrupole_coupling_size_MHz": 28.1, "highest_NQR_line_MHz": 14.0}, "Rb2": {"Vzz_1e21_V_per_m2": 0.76, "asymmetry": 0.0, "isotope": "87Rb", "quadrupole_coupling_size_MHz": 2.46, "highest_NQR_line_MHz": 1.23}, "Ir": {"Vzz_1e21_V_per_m2": 26.8, "asymmetry": 0.0, "Vzz_axis": "along c", "isotope": "191Ir", "quadrupole_coupling_size_MHz": 528, "highest_NQR_line_MHz": 264}, "O": {"Vzz_1e21_V_per_m2": -2.47, "asymmetry": 0.14, "isotope": "17O", "quadrupole_coupling_size_MHz": 1.53, "highest_NQR_line_MHz": 0.456}}}, "ground_state": {"method": "r²SCAN", "program": "dft", "energy_above_hull_meV_per_atom": 0, "magnetic_order": "antiferromagnetic", "kind_of_order_is_decided_in_this_method": false}, "notes_on_the_results": {"notes": ["By Löwdin's projections in the DFT code, Ir's d orbitals hold 6.86 electrons, and dxy + dx²−y² − (dxz + dyz)/2 − dz² is −1.16, with z along the axis of Vzz. These counts move charge from anions to cations, so they compare only between sites with like neighbours, and to about 0.03 electron. A positive imbalance makes Vzz more positive, but uneven p orbitals, which aren't counted, often outweigh it.", "The gradient at Ir is less sure than the known error says.", "The remaining notes are on the crystal's structure and ground state.", "The magnetic order is undecided, since the lowest states are too close to rank with confidence.", "The gap depends on the order: in r²SCAN and on the same k-points, another state, with a net moment of 2.0 μB per formula unit, has a gap that is 0.18 eV narrower.", "Without a U, the gap in r²SCAN of a compound with moments on an open d shell can be several times too narrow.", "We don't give the band gap with spin–orbit coupling, which is in doubt."]}, "run_times": {"this_property": ["r²SCAN single point with electric field gradients (16 atoms, 128 k-points, spin-polarised): 36 s on 4 vCPUs (Intel Xeon).", "r²SCAN single point (16 atoms, 128 k-points, spin-polarised): 17 s on 16 vCPUs (AMD EPYC).", "Together these used 6.9 vCPU-minutes."]}}